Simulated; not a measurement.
{"formula": "HfPd5In4", "space_group": "P4/mmm", "property": "electric field gradients and quadrupole couplings", "method": {"name": "r²SCAN", "program": "dft", "known_error": "In our tests on 74 crystals, 83 quadrupole couplings of various elements lay typically 10% from the measured ones, and within 25% four times in five, though small ones can be far off."}, "notes": ["Spin–orbit coupling is left out, which can move the gradients at and beside Hf and In. In our tests it moved some heavy elements' by next to nothing, and Bi's in Bi₂Se₃ by over half."], "caution": "Some of these results are doubtful; see the notes after them.", "structure": {"cell": {"a": 3.327, "c": 15.996}, "sites": [["Hf", "1a", 0, 0, 0], ["Pd", "1d", 0.5, 0.5, 0.5], ["Pd", "2h", 0.5, 0.5, 0.093], ["Pd", "2h", 0.5, 0.5, 0.3023], ["In", "2g", 0, 0, 0.2003], ["In", "2g", 0, 0, 0.4]], "relaxed_in": "r²SCAN", "starting_structure": "a calculated one from the Alexandria database"}, "values": {"sites": null}, "ground_state": {"method": "r²SCAN", "program": "dft", "energy_above_hull_meV_per_atom": 59, "magnetic_order": "none"}, "notes_on_the_results": {"notes": ["The gradients are for atoms at rest. Vzz is the tensor's principal value of largest size, in 10²¹ V/m², and η its asymmetry. C_Q is the size of eQVzz/h, for ¹¹⁵In, which has spin 9/2 and Q = +772 mb (Stone, IAEA, INDC(NDS)-0833, 2021). A site's number counts its element's sites in the structure's order. None is given as a value, since a gradient at In didn't settle.", "At In1, Vzz = −7.41 along c (along its bonds to Hf and In) and η = 0, so ¹¹⁵In has C_Q = 138 MHz and its highest NQR line at 23.1 MHz.", "The gradient at In2 didn't settle, since its Vzz of about +0.09 changes by 0.08 on a coarser mesh of k-points.", "By Löwdin's projections, In1's p orbital along the axis of Vzz holds 0.84 electrons, and the two across it 0.70 each on average. These counts move charge from anions to cations, so they compare only between sites with like neighbours, and to about 0.03 electron. In our tests an imbalance of under 0.2 electron followed the gradient poorly.", "Vzz at other sites: Hf +10.3, Pd1 −2.06, Pd2 −5.35, Pd3 −1.23.", "At another element's site that isn't called unsure, a coarser mesh of k-points may change the gradient by up to a quarter, or by 0.04 × 10²¹ V/m² where it is small."]}, "run_times": {"this_property": ["r²SCAN single point with electric field gradients (10 atoms, 2,352 k-points): 23 s on 16 vCPUs (AMD EPYC).", "r²SCAN single point with electric field gradients (10 atoms, 1,024 k-points): 40 s on 4 vCPUs (AMD EPYC).", "r²SCAN single point (10 atoms, 484 k-points): 31 s on 4 vCPUs (AMD EPYC).", "Together these used 11 vCPU-minutes."]}}